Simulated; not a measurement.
{"formula": "Sr2FeGeO6", "space_group": "Fm-3m", "property": "electric field gradients and quadrupole couplings", "method": {"name": "r²SCAN+U (U = 2.5 eV on Fe)", "program": "dft", "known_error": "In our tests on 74 crystals, none a known magnet or with a U, 83 quadrupole couplings lay typically 10% from the measured ones, but small ones can be far off, and in four salts with nearly degenerate d orbitals Fe's Mössbauer splittings were mostly 1.6 to 3 times too large."}, "notes": ["The gradients are for atoms at rest. Vzz is the tensor's principal value of largest size. A coupling is the size of eQVzz/h, for the isotope's tabulated quadrupole moment Q (Stone, IAEA, INDC(NDS)-0833, 2021).", "The gradients are those of the magnetic state, whose order, uneven filling of the orbitals or slight distortion can give a site a gradient or an asymmetry that the structure's symmetry forbids. Where it makes a site's atoms differ, the largest is given. An NQR line leaves out the hyperfine field of that order, which would split it.", "The remaining notes are on the crystal's structure and ground state.", "r²SCAN+U can choose the wrong magnetic order, or give one to a crystal that really has none."], "caution": "The crystal's structure or ground state is in some doubt; see the notes after the results.", "structure": {"cell": {"a": 7.683}, "sites": [["Sr", "8c", 0.25, 0.25, 0.25], ["Fe", "4a", 0, 0, 0], ["Ge", "4b", 0.5, 0.5, 0.5], ["O", "24e", 0.2535, 0, 0]], "relaxed_in": "r²SCAN+U (U = 2.5 eV on Fe)", "starting_structure": "a calculated one from the Alexandria database"}, "values": {"sites": {"Sr": {"Vzz_1e21_V_per_m2": 0.0}, "Fe": {"Vzz_1e21_V_per_m2": 0.0}, "Ge": {"Vzz_1e21_V_per_m2": 0.0}, "O": {"Vzz_1e21_V_per_m2": 12.4, "asymmetry": 0.0, "Vzz_axis": "along ⟨100⟩ (along its bonds to Fe and Ge)", "isotope": "17O", "quadrupole_coupling_size_MHz": 7.71, "highest_NQR_line_MHz": 2.31}}}, "ground_state": {"method": "r²SCAN+U", "program": "dft", "energy_above_hull_meV_per_atom": 67, "magnetic_order": "ferromagnetic"}, "notes_on_the_results": {"notes": ["Among the atoms of O, Vzz lies along 3 different directions.", "By Löwdin's projections, O's p orbital along the axis of Vzz holds 1.49 electrons, and the two across it 1.76 each on average. These counts move charge from anions to cations, so they compare only between sites with like neighbours, and to about 0.03 electron. In our tests such counts followed large changes of a gradient, but not always those of about 10%.", "The remaining notes are on the crystal's structure and ground state.", "The electrons with a U may settle in several states, and this is the lowest that a search found in this cell.", "The crystal comes out as a metal with its U, which suits insulators: a U favours moments, and an order of charges or orbitals that would open a gap can be missed."]}, "run_times": {"this_property": ["r²SCAN+U single point with electric field gradients, 2 runs (10 atoms, spin-polarised): 15 s (12×12×12 k-mesh) and 30 s (15×15×15 k-mesh) on 16 vCPUs (AMD EPYC).", "r²SCAN+U single point (10 atoms, 1,024 k-points, spin-polarised): 29 s on 4 vCPUs (AMD EPYC).", "Together these used 14 vCPU-minutes."]}}